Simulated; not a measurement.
{"formula": "La2ZnMnO6", "space_group": "R-3", "property": "Bader charges", "method": {"name": "r²SCAN+U (U = 1.7 eV on Mn), with Bader's analysis of the density", "program": "our DFT code", "known_error": "In our tests on over 100 crystals, our DFT code's and VASP's mean charges of an element differed by 0.01 e in the median, and by about 0.3 e at most, in perchlorates, where our DFT code's match a calculation with all the electrons."}, "notes": ["A Bader charge is not an oxidation state: in a salt it's usually smaller, and in an alloy it also counts how the atoms share the space.", "Our own script averages the atoms' charges, and gives any maximum of the density on a bond between two like atoms of a non-metal or metalloid to those atoms.", "The remaining notes are on the crystal's structure and ground state.", "In our tests on oxides, the gap in r²SCAN with a U missed measured ones by 0.5 eV on average, and was about as often too wide as too narrow.", "r²SCAN+U can choose the wrong magnetic order, or give one to a crystal that really has none."], "values": {"mean_charges_e": {"La": 2.16, "Zn": 1.39, "Mn": 1.98, "O": -1.28}, "mean_basin_volumes_Å3": {"La": 17.4, "Zn": 7.9, "Mn": 6.5, "O": 11.5}}, "structure": {"cell": {"a": 5.551, "c": 13.277}, "sites": [["La", "6c", 0, 0, 0.2505], ["Zn", "3a", 0, 0, 0], ["Mn", "3b", 0, 0, 0.5], ["O", "18f", 0.016, 0.4437, 0.2479]], "relaxed_in": "r²SCAN+U (U = 1.7 eV on Mn)", "starting_structure": "a calculated one from the Materials Project"}, "ground_state": {"method": "r²SCAN+U", "program": "our DFT code", "energy_above_hull_meV_per_atom": 0, "magnetic_order": "antiferromagnetic"}, "run_times": {"this_property": ["Our DFT code, r²SCAN+U single point with Bader charges (20 atoms, 200 k-points, spin-polarised): 17 s on 16 vCPUs (AMD EPYC)."]}}